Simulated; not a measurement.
{"formula": "CuNbO3", "space_group": "C2/m", "property": "infrared spectrum", "method": {"name": "r²SCAN, from the harmonic vibrations at Γ and the Born charges", "program": "dft", "known_error": "In our tests of r²SCAN on 200 measured infrared and Raman lines of 41 crystals, half of the frequencies were within 1.6% and nine in ten within 7%, soft ones worst, but no intensity was compared with a measurement."}, "notes": ["By symmetry, the optical modes are 16Ag + 14Bg, seen in Raman spectra alone; and 11Au + 16Bu, seen in infrared spectra alone.", "The lines are at their harmonic, transverse frequencies. Stability away from Γ wasn't calculated. Only some are described one by one, mostly the strongest. Intensities are areas, averaged over directions and for a mole of the formula as it's written. A relative one has the largest as 100, and is null where symmetry forbids the line. Brackets give the direction of the field that is absorbed. Only the main shares of the kinetic energy are given. A line with no motion named may still stretch bonds.", "The remaining notes are on the crystal's structure and ground state.", "r²SCAN binds monovalent Cu in oxides too weakly against divalent Cu and the metal, by about 0.1 eV for each Cu atom in our test against measurement. So it makes Cu₂O unstable against CuO and Cu, though the real one is stable.", "r²SCAN puts Cu's and Ag's filled d levels too high, so such a compound's gap is typically 0.8 to 1.5 eV too narrow, and can close."], "structure": {"cell": {"a": 9.544, "b": 8.55, "c": 6.745, "beta": 90.47}, "sites": [["Cu", "4g", 0, 0.1536, 0], ["Cu", "4i", 0.2185, 0, 0.2057], ["Nb", "4h", 0, 0.2014, 0.5], ["Nb", "4i", 0.252, 0, 0.7297], ["O", "4i", 0.1287, 0, 0.4435], ["O", "4i", 0.3161, 0, 0.9803], ["O", "8j", 0.0956, 0.1635, 0.761], ["O", "8j", 0.131, 0.3381, 0.3913]], "relaxed_in": "r²SCAN", "starting_structure": "a measured one from the Crystallography Open Database"}, "values": {"infrared_active_lines": 27, "strongest_line_cm-1": 762, "its_intensity_km_per_mol": 1462, "total_intensity_km_per_mol": 7196, "highest_polar_longitudinal_frequency_cm-1": 925, "lines": [{"frequency_cm-1": 38, "symmetry": "Bg", "relative_intensity": null, "raman_active": true, "kinetic_energy": "Nb 75%, O 15%"}, {"frequency_cm-1": 220, "symmetry": "Bu (⊥ b)", "relative_intensity": 30, "raman_active": false, "kinetic_energy": "O 61%, Nb 25%"}, {"frequency_cm-1": 301, "symmetry": "Au (∥ b)", "relative_intensity": 42, "raman_active": false, "kinetic_energy": "O 58%, Nb 40%"}, {"frequency_cm-1": 416, "symmetry": "Au (∥ b)", "relative_intensity": 30, "raman_active": false, "kinetic_energy": "O 95%", "motion": "stretches Nb–O"}, {"frequency_cm-1": 458, "symmetry": "Bu (⊥ b)", "relative_intensity": 67, "raman_active": false, "kinetic_energy": "O 87%", "motion": "stretches Nb–O"}, {"frequency_cm-1": 481, "symmetry": "Au (∥ b)", "relative_intensity": 34, "raman_active": false, "kinetic_energy": "O 96%", "motion": "stretches Nb–O"}, {"frequency_cm-1": 596, "symmetry": "Bu (⊥ b)", "relative_intensity": 38, "raman_active": false, "kinetic_energy": "O 80%, Cu 16%", "motion": "stretches Cu–O"}, {"frequency_cm-1": 762, "symmetry": "Bu (⊥ b)", "relative_intensity": 100, "raman_active": false, "kinetic_energy": "O 90%", "motion": "stretches Nb–O"}, {"frequency_cm-1": 801, "symmetry": "Au (∥ b)", "relative_intensity": 46, "raman_active": false, "kinetic_energy": "O 100%", "motion": "stretches Nb–O"}, {"frequency_cm-1": 883, "symmetry": "Ag", "relative_intensity": null, "raman_active": true, "kinetic_energy": "O 96%", "motion": "stretches Nb–O"}], "all_absorbing_lines_cm-1": [81, 92, 95, 108, 142, 161, 165, 220, 227, 248, 248, 256, 282, 301, 321, 374, 407, 416, 458, 476, 481, 580, 596, 657, 762, 801, 879], "their_relative_intensities": [0, 0, 0, 2, 5, 4, 0, 30, 13, 3, 0, 8, 3, 42, 6, 16, 4, 30, 67, 7, 34, 18, 38, 0, 100, 46, 16]}, "ground_state": {"method": "r²SCAN", "program": "dft", "energy_above_hull_meV_per_atom": 32, "magnetic_order": "none"}, "notes_on_the_results": {"notes": ["The Born charges, as means over directions and each element's atoms, are 0.68 for Cu, 6.79 for Nb and −2.49 for O."]}, "run_times": {"this_property": ["r²SCAN DFPT Γ-point phonons, permittivity and Born charges with their ground state (20 atoms, 96 k-points, 384-point k-mesh for the field's response in a reduced basis): 15 min on 16 vCPUs (AMD EPYC)."]}}